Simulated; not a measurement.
{"formula": "CaMg2As2", "space_group": "P-3m1", "property": "point defect", "of": {"defect": "O on As's site"}, "method": {"name": "r²SCAN supercell at one k-point, searched from several starting structures in PBEsol, corrected for its size, and set against HSE06's band edges", "program": "VASP 6.6.1, with our DFT code for the band edges and the permittivity, and pydefect 0.10.1 for the correction"}, "notes": ["Charges from +1 to −1 were calculated, in a supercell of 50 atoms whose images lie 10.4 Å apart. There, at one mean-value k-point, away from Γ, VASP relaxed ten defect structures with PBEsol, and then, with r²SCAN, the best at each charge that the defect held. A relaxation stops, often at its first step in the second functional, once it is predicted to gain under 4 meV more in the first or 8 meV in the second, and that gain is counted. One that runs out of steps may have up to 50 meV left. The size correction (after Kumagai and Oba) uses a static permittivity of 13.2 to 15.6 by axis.", "O₂ is taken as no richer than at 1000 K and 1 bar, and all else is at 0 K.", "The remaining notes are on the crystal's structure and ground state.", "The gap in r²SCAN is typically 20 to 30% too narrow, by our tests."], "caution": "Some of these results are doubtful; see the notes after them.", "structure": {"cell": {"a": 4.347, "c": 7.117}, "sites": [["Ca", "1a", 0, 0, 0], ["Mg", "2d", "1/3", "2/3", 0.3662], ["As", "2d", "1/3", "2/3", 0.7492]], "relaxed_in": "r²SCAN", "starting_structure": "a measured one from the Crystallography Open Database"}, "values": {"host_band_gap_eV": 1.91, "stable_charges": [1, 0, -1], "transition_levels": [{"charges": "+1/0", "above_valence_band_eV": 1.44, "below_conduction_band_eV": 0.47}, {"charges": "0/-1", "above_valence_band_eV": 1.9, "below_conduction_band_eV": 0.01}], "formation_energy_with_fermi_level_at_valence_band_top_eV": {"+1": 0.74, "0": 2.18, "-1": 4.08}, "formation_energy_with_fermi_level_in_mid_gap_eV": 1.69, "growth_for_these_energies": {"favours_the_defect": "most", "chemical_potentials_from_elements_at_0_K_eV": {"O": -5.95, "As": -2.5}, "in_equilibrium_with": ["elemental Mg", "solid MgO from the Materials Project", "solid Ca₄As₂O from the Materials Project"]}, "unpaired_electrons": {"+1": 0, "0": 1, "-1": 0}, "capture_of_a_carrier": {"charge_before": 0, "captures": "hole", "zero_phonon_line_eV": 1.44, "relaxation_energy_eV": 0.42, "mean_phonon_energy_meV": 38, "huang_rhys_factor": 11.2, "classical_barrier_to_nonradiative_capture_eV": 0.6, "emission_peak_if_radiative_eV": 1.01, "emission_width_at_300_K_eV": 0.38}}, "ground_state": {"method": "r²SCAN", "program": "our DFT code", "energy_above_hull_meV_per_atom": 0, "magnetic_order": "none"}, "notes_on_the_results": {"notes": ["Aligned by the mean electrostatic potential, HSE06's valence-band top lies 0.21 eV below r²SCAN's, and its conduction-band bottom 0.04 eV above r²SCAN's, whose gap is 1.66 eV with the supercell's settings. Unless it is said below, a deep level stays put while those edges move, so its depth changes by that edge's shift.", "At a charge of +1, it has 4 Mg at 2.04 to 2.11 Å, where As had 4 Mg at 2.64 to 2.73 Å and 3 Ca at 3.08 Å (of which 3 Ca are now 3.95 Å away), and lies 0.9 Å off the site. At a charge of 0, with one unpaired electron and 53% of the atoms' spin on one O and three Ca, it has 4 Mg at 1.98 to 2.06 Å, where As had 4 Mg at 2.64 to 2.73 Å and 3 Ca at 3.08 Å (of which 3 Ca are now 3.95 Å away), and lies 1.0 Å off the site. At a charge of −1, it has 4 Mg at 1.96 to 2.03 Å, where As had 4 Mg at 2.64 to 2.73 Å and 3 Ca at 3.08 Å (of which 3 Ca are now 3.97 Å away), and lies 1.1 Å off the site.", "At a charge of 0 the defect can capture a hole from the valence-band top, which frees 1.44 eV. The atoms then move, by 1.9 amu^½ Å in mass-weighted distance, and give 0.42 eV to phonons, so the emission peaks at 1.01 eV. Of that relaxation, 0.11 eV is the correction for the cell's size, mostly for the ions' polarisation beyond it. The motion and its forces are only those within the cell. By the forces that set off that motion, the phonons' mean energy is 38 meV, and so the Huang–Rhys factor is 11. That makes the band 0.30 eV wide at half its height in the cold, and 0.38 eV at 300 K. The two states' parabolas cross 0.60 eV up, which is the classical barrier to capture without light. Any error in HSE06's gap passes into these energies. Stiff modes rule the phonons' mean energy, so the Huang–Rhys factor is a lower bound. In our tests in GaN, this method's emission peaks were 0.15 to 0.9 eV too low.", "The level (0/−1) lies inside r²SCAN's own conduction band, and would leave the gap if it moved with that edge to HSE06's. The level (0/−1) lies so near the conduction-band bottom that the charge −1 may not be stable. Only the nearest neighbours are listed, so longer bonds may be left out."], "on_the_method": {"known_error": "Twenty donors' levels were 0.15 eV from measured ones on average, but the seven deeper than 0.1 eV were 0.4 off and the worst 1.4; formation energies were 0.5 eV off for Schottky and Frenkel pairs, nearly all in halides, and a like calculation of neutral oxygen vacancies was 0.8 eV off."}}, "run_times": {"this_property": ["Our DFT code, r²SCAN single point (5 atoms, 108 k-points): 4 s on 4 vCPUs (AMD EPYC).", "Our DFT code, HSE06 single point with band energies (5 atoms, 108 k-points, bands at 2 k-points): 23 s on 16 vCPUs (AMD EPYC).", "Our DFT code, r²SCAN single point with band energies (5 atoms, 196 k-points, bands at 4 k-points): 5 s on 4 vCPUs (AMD EPYC).", "Our DFT code, r²SCAN DFPT Γ-point phonons, permittivity and Born charges with their ground state (5 atoms, 144 k-points, 405-point k-mesh for the density and further k-points of its own for the field's response): 19 s on 16 vCPUs (AMD EPYC).", "pydefect, finite-size charge corrections, 12 runs: 2 to 3 s each on 4 vCPUs (AMD EPYC), summing to 28 s.", "Its runs, timed or not, include those on the perfect crystal, and any on an element, but not those behind its hull of competing phases."]}}